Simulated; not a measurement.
{"formula": "Sr3CrSn2O9", "space_group": "C2/m", "property": "magnetic ground state among collinear orders", "method": {"name": "r²SCAN+U (U = 1 eV on Cr)", "program": "dft", "known_error": "On oxides and halides with a U in our tests, it told rightly whether a magnet has a net moment or is an antiferromagnet in 158 of 184, missed measured ordered moments by 0.3 μB on average, and gave an order to 10 of 11 that really have none. Its competing phases and elements may have used one too. Put on one zero, their energies agreed within 0.13 meV per atom in nine of ten, but about one magnetic run in fifty ended in another state."}, "notes": ["The moments are spins alone, and a site's is that within a sphere whose radius is about 0.4 of its atom's shortest bond.", "The values with spin–orbit coupling rest on a further run, with no atom moved and the spins started along c. All the others leave it out.", "With a U, an order of the d orbitals can distort a crystal far more than it really does."], "caution": "Some of these results are doubtful; see the notes after them.", "structure": {"cell": {"a": 9.8, "b": 5.604, "c": 6.901, "beta": 90.45}, "sites": [["Sr", "2a", 0, 0, 0], ["Sr", "4i", 0.3328, 0, 0.6644], ["Cr", "2c", 0, 0, 0.5], ["Sn", "4i", 0.3351, 0, 0.1737], ["O", "2b", 0, 0.5, 0], ["O", "4e", 0.25, 0.25, 0], ["O", "4i", 0.174, 0, 0.3551], ["O", "8j", 0.0699, 0.2394, 0.6663]], "relaxed_in": "r²SCAN+U (U = 1 eV on Cr)", "starting_structure": "a calculated one from the Alexandria database"}, "values": {"magnetic_order": "antiferromagnetic", "kind_of_order_is_decided_in_this_method": true, "net_moment_μB_per_formula_unit": 0.0, "site_moments_μB": {"Cr": [1.68, -1.68]}, "with_spin_orbit": {"sizes_of_spin_moments_μB": {"Cr": 1.68}}, "without_it_on_the_same_k_points": {"sizes_of_spin_moments_μB": {"Cr": 1.68}}, "list_of_orders": [{"order": "the ground state's order (spins opposed in none of the Cr–Cr pairs at 5.60 Å, all at 5.64 Å and none at 6.90 Å)", "energy_meV_per_magnetic_atom": -2.0}, {"order": "spins opposed in none of the Cr–Cr pairs at 5.60 Å, all at 5.64 Å and all at 6.90 Å", "energy_meV_per_magnetic_atom": -2.0}, {"order": "spins opposed in all of the Cr–Cr pairs at 5.60 Å, half at 5.64 Å and all at 6.90 Å", "energy_meV_per_magnetic_atom": -1.2}, {"order": "spins opposed in all of the Cr–Cr pairs at 5.60 Å, half at 5.64 Å and none at 6.90 Å", "energy_meV_per_magnetic_atom": -1.2}, {"order": "parallel spins", "energy_meV_per_magnetic_atom": 0}]}, "ground_state": {"method": "r²SCAN+U", "program": "dft", "energy_above_hull_meV_per_atom": 53}, "notes_on_the_results": {"notes": ["By their coarse meshes of k-points, the list's energies can be several meV off.", "The crystal's relaxation began in space group P-3m1 with 15 atoms in the primitive cell, and didn't keep that symmetry.", "Spins are parallel out to 5.60 Å, and opposed in all of the Cr–Cr pairs at 5.64 Å and in none at 6.90 Å. The spins form alternating (100) layers, 4.9 Å apart.", "This is the lowest state found from seven collinear starts. The list's distances and energies, per Cr, are from rougher runs with fewer k-points, on the structure relaxed from parallel spins. With the full k-points, and relaxed only where that promised a gain, this state lies 2.0 meV per Cr below parallel spins. Relaxing this order promised next to no gain, so its structure is the one to which the parallel start relaxed. The list leaves out further states, from +0.1 up.", "The electrons with a U may settle in several states, and this is the lowest that a search found in this cell. The orbitals with a U have less symmetry than the starting structure, and the atoms were free to follow. A run that starts from free atoms' orbitals, with high parallel spins, ends instead in a metal. That lies 10 meV per atom above the lowest state that a search of the orbitals finds, with both on a starting guess that a learned potential had relaxed and DFT hadn't.", "In our tests on oxides of tetravalent or pentavalent Cr, so narrow a gap in r²SCAN with a U was typically a quarter of HSE06's. So it may be several times too narrow, though the only one that we could set against measurement was too wide."]}}